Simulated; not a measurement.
{"formula": "Co2ZnGe2", "space_group": "Pmma", "property": "plasma frequency and Fermi velocity", "method": {"name": "r²SCAN", "program": "The DFT code and BoltzTraP2 26.3.1", "known_error": "In our tests on 28 metals, its plasma frequencies missed the measured ones by 13% in the median and were mostly too high, most of all in the magnets Fe and FeSn, at 1.7 and 2.6 times the measured."}, "notes": ["BoltzTraP2 interpolated the bands from 6384 irreducible k-points. The sums over the Fermi surface are at 300 K, without spin–orbit coupling. The plasma frequency is Drude's, unscreened. All electrons are taken to have one mean free path λ, which isn't calculated. Correlations that make electrons heavier are left out.", "These are the figures of the magnetic order that is given, and can change much with that order.", "The remaining notes are on the crystal's structure and ground state.", "r²SCAN puts the magnetic metals Cr, Fe and Co too low in energy beside many of their compounds, so one that has been made can seem unstable, most of all where that element is among its competing phases.", "r²SCAN can give a metal moments that are too large, or that the real one lacks, and can choose the wrong order."], "values": {"plasma_frequency_eV": 3.2, "rms_fermi_velocity_1e5_m_per_s": 4.02, "resistivity_times_mean_free_path_1e-16_ohm_m2": 20.7, "lowest_plasma_frequency_eV": 2.65, "highest_plasma_frequency_eV": 4.03, "resistivity_times_mean_free_path_along_best_axis_1e-16_ohm_m2": 14.5, "resistivity_times_mean_free_path_along_worst_axis_1e-16_ohm_m2": 27.4}, "structure": {"cell": {"a": 5.01, "b": 3.878, "c": 6.751}, "sites": [["Co", "2a", 0, 0, 0], ["Co", "2e", 0.25, 0, 0.3456], ["Zn", "2d", 0, 0.5, 0.5], ["Ge", "2e", 0.25, 0, 0.7062], ["Ge", "2f", 0.25, 0.5, 0.1107]], "relaxed_in": "r²SCAN", "starting_structure": "a calculated one, made by putting other elements into a structure from the Materials Project or the Crystallography Open Database and relaxing it with the learned potential PET-OMat"}, "ground_state": {"method": "r²SCAN", "program": "dft", "energy_above_hull_meV_per_atom": 67, "magnetic_order": "antiferromagnetic"}, "notes_on_the_results": {"notes": ["The plasma frequency is 4.03 eV along b, 2.74 along c and 2.65 along a, with a root mean square of 3.20. On their own k-mesh, these sums have 0.32 states per eV and atom at the Fermi level.", "The resistivity times λ is 14.5 × 10⁻¹⁶ Ω m² along b, 25.2 along c and 27.4 along a, with a harmonic mean of 20.7."]}, "run_times": {"this_property": ["r²SCAN single point with band energies, 32 runs (20 atoms, 350 k-points, spin-polarised): from 37 s (bands at 60 k-points) to 2.9 min (bands at 404 k-points) on 16 vCPUs, summing to 59 min.", "BoltzTraP2, band interpolation and Boltzmann transport, 5 runs (20 atoms): from 3 s (18 bands, 60 irreducible k-points) to 49 s (22 bands, 2,423 irreducible k-points) on 4 vCPUs, summing to 75 s.", "BoltzTraP2, band interpolation and Boltzmann transport (20 atoms, 22 bands, 6,384 irreducible k-points): 2.2 min on 32 vCPUs (AMD EPYC).", "Together these used 17 vCPU-hours."]}}